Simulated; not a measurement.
{"case": "N in place of C at the interface of SiO₂ on 4H-SiC(0001)", "method": "The results below are calculated by density functional theory, and not measured. Each follows the name of its functional. The learned potential PET-MAD relaxed 109 starting structures. From its lowest and displacements of the best, r²SCAN in our DFT code (PAW, 500 eV, Gaussian smearing of 0.1 eV) relaxed 20 to 0.02 eV/Å on a shifted 3×3 k-mesh, and gave the listed sites' values on 6×6. The slab has a dipole correction. Its two ends are held, at the distance that PET-MAD's relaxation or else the clean cell gave, unless r²SCAN's stress across it was over 0.3 GPa and so reset that. HSE06, also in our DFT code, ran on the whole cell at r²SCAN's structures. Its value is its difference from r²SCAN on 3×3, added to r²SCAN's. Taking that on 2×2 instead moves the energies and shifts that are given by up to 0.09 eV. For the lower density, only each region's lowest site, and any undistorted rival of a distorted one, were relaxed again by r²SCAN in a wider cell, with spin where they had it and values on 3×3. The meshes leave a change of under about 0.03 eV between the densities unresolved. A site has spin only where a moment is given. Nothing has spin–orbit coupling.", "check_against_measurements": "This method failed its check against measurements: at Si/SiO₂, r²SCAN missed six segregation energies from silicon's interior by 0.46 eV (root mean square), binding all five donors and acceptors 0.4 to 0.5 eV too weakly, and HSE06 did no better. Four energies that involve the oxide's interior put the dopant 2.5 to 4.6 eV too high there, and five potential steps missed measured changes in the band offset, mostly at unknown densities of dopant, by 1.06 eV, against 0.64 eV for guessing no change. No measurement tested the offsets themselves, which site is lowest, or any interface but SiO₂ on Si and on SiC.", "numerical_checks": "In 13 cases at insulators, r²SCAN single points in VASP came within 0.06 eV of our DFT code's for one segregation energy each and any shift, and a finer k-mesh moved those by up to 0.03 eV. A longer search found one lower site for that energy, of N by 0.18 eV, and a form of Se in Si that only a dense sheet can take.", "limits": "This is one ordered interface at 0 K, with one dopant atom in each cell. It has no steps, dislocations, vacancies, clusters or second phases, which can dominate a real sample, and nothing tests whether so much of the dopant would dissolve.", "interface": "Calculated figures here are r²SCAN's, unless another method is named. The slab has 24 Å of 4H-SiC(0001), at r²SCAN's lattice constant (a = 3.077 Å), under 14 Å of SiO₂. This is its Si face, with no excess carbon. Its top bilayer is turned against the next, so the outer C plane is on a hexagonal site. The oxide strains that face, and stretches some Si–C bonds to 1.95 Å, against 1.89 in the crystal. The crystal is polar, and the clean slab has no carriers to screen that, so an electron's energy in it rises by 0.20 eV/nm towards the oxide. A dopant's carriers can screen this field, which then adds to its shift. The oxide is one small network of SiO₄ tetrahedra, of about 2.3 g/cm³ on average, which stands in for the glass but repeats with the cell. The middle of its widest cage is about 3.1 Å from the nearest atom. No bond dangles, and hydrogen closes both outer faces. The cell has seven Si atoms that bond both to O and to the semiconductor, with which they are counted. They lie in one plane, and each has one O neighbour. It is from 192 networks that were annealed by switching bonds under a model of springs. Of the denser ones, the learned potential PET-MAD picked and annealed four of low energy, and r²SCAN's energies chose among those. A real interface has many local structures, and this is only one. It was relaxed in r²SCAN with its top free, and its outer atoms at both ends are held from then on. Two dozen coolings of 3 ps with PET-MAD, which began at 700 to 1900 K, reached no lower structure (by more than 0.015 eV, once r²SCAN had relaxed the nearest).", "definitions": "The segregation energy is that of the cell with N on the lowest site found at the interface, less that with it on the lowest found in one side's interior, both in place of C. It is negative where the dopant prefers the interface, which reaches from about 4.2 Å under the boundary to 3.6 Å over it. The boundary is the height at which 4H-SiC, below, meets SiO₂. The energies in sites count from that lowest site at the interface. Every cell is neutral and has one dopant, so in an interior too the dopants form a sheet. Its carriers can pass to the other side, 1 to 2 nm away, so that reference isn't a bulk crystal's at a set Fermi level. The shift, or potential step, is the rise that the dopant gives to the bands of SiO₂ against those of 4H-SiC, from the electrostatic potential at each side's deep atoms. It wasn't tried in place of Si or O or as an interstitial, where it may lie lower.", "warnings": ["Some of these results are doubtful; see the notes after them."], "dopant_density_in_1e14_per_cm2": 1.74, "segregation_energy_eV": {"from the interior of 4H-SiC": {"r2SCAN": -0.08, "HSE06": -0.1}}, "potential_step_eV": {"r2SCAN": -1.24, "HSE06": -1.24}, "lowest_site_at_the_interface": {"relaxed_in": "r2SCAN", "place": "the second atomic layer of 4H-SiC", "sort": "in place of C", "height_over_the_boundary_A": -1.5, "neighbours": "4 Si at 1.88 to 1.91 Å", "replaces_atom": 12}, "at_a_lower_density_in_r2SCAN": {"dopant_density_in_1e14_per_cm2": 0.58, "segregation_energy_eV": {"from the interior of 4H-SiC": -0.29}, "potential_step_eV": -0.68, "neighbours_at_the_interface": "4 Si at 1.88 to 1.92 Å"}, "sites": [{"relaxed_in": "r2SCAN", "place": "the interior of 4H-SiC", "sort": "in place of C", "height_over_the_boundary_A": -14.0, "neighbours": "4 Si at 1.91 Å", "replaces_atom": 78, "counts_as_the_interface": false, "energy_eV": {"r2SCAN": 0.08, "HSE06": 0.1}, "raises_the_upper_ends_levels_against_the_lowers_by_eV": {"r2SCAN": -0.17}}, {"relaxed_in": "r2SCAN", "place": "the interior of 4H-SiC", "sort": "in place of C", "height_over_the_boundary_A": -11.5, "neighbours": "4 Si at 1.91 Å", "replaces_atom": 64, "counts_as_the_interface": false, "energy_eV": {"r2SCAN": 0.08}, "raises_the_upper_ends_levels_against_the_lowers_by_eV": {"r2SCAN": -0.24}}, {"relaxed_in": "r2SCAN", "place": "the sixth atomic layer of 4H-SiC", "sort": "in place of C", "height_over_the_boundary_A": -6.5, "neighbours": "4 Si at 1.90 to 1.91 Å", "replaces_atom": 42, "counts_as_the_interface": false, "energy_eV": {"r2SCAN": 0.05}, "raises_the_upper_ends_levels_against_the_lowers_by_eV": {"r2SCAN": -0.44}}, {"relaxed_in": "r2SCAN", "place": "the fourth atomic layer of 4H-SiC", "sort": "in place of C", "height_over_the_boundary_A": -4.0, "neighbours": "4 Si at 1.90 to 1.92 Å", "replaces_atom": 26, "counts_as_the_interface": true, "energy_eV": {"r2SCAN": 0.03}, "potential_step_eV": {"r2SCAN": -0.59}}, {"relaxed_in": "r2SCAN", "place": "the second atomic layer of 4H-SiC", "sort": "in place of C", "height_over_the_boundary_A": -1.5, "neighbours": "4 Si at 1.88 to 1.91 Å", "replaces_atom": 14, "counts_as_the_interface": true, "energy_eV": {"r2SCAN": 0.01, "HSE06": 0.01}, "potential_step_eV": {"r2SCAN": -1.24, "HSE06": -1.24}}, {"relaxed_in": "r2SCAN", "place": "the second atomic layer of 4H-SiC", "sort": "in place of C", "height_over_the_boundary_A": -1.5, "neighbours": "4 Si at 1.88 to 1.91 Å", "replaces_atom": 12, "counts_as_the_interface": true, "energy_eV": {"r2SCAN": 0.0, "HSE06": 0.0}, "potential_step_eV": {"r2SCAN": -1.24, "HSE06": -1.24}}, {"relaxed_in": "r2SCAN", "place": "the second atomic layer of 4H-SiC", "sort": "in place of C", "height_over_the_boundary_A": -1.5, "neighbours": "4 Si at 1.87 to 1.93 Å", "replaces_atom": 13, "counts_as_the_interface": true, "energy_eV": {"r2SCAN": 0.04}, "potential_step_eV": {"r2SCAN": -1.25}}], "change_in_an_electrons_potential_energy": {"about": "In r²SCAN, with the dopant on that lowest site: the median over the other atoms in slices of 4 Å, against the deep atoms of 4H-SiC.", "height_over_the_boundary_A": [-24, -22, -18, -14, -10, -6, -2, 2, 6, 10, 13], "eV": [0.05, 0.04, 0.03, -0.05, -0.18, -0.34, -1.09, -1.24, -1.24, -1.24, -1.24]}, "structures": {"about": "Cartesian positions in Å, both relaxed in r²SCAN. The doped one has the lowest site at the interface, and began from PET-MAD's relaxed structure. Atoms count from 1.", "cell": [[8.1421, 0.0, 0.0], [-4.0711, 7.0513, 0.0], [0.0, 0.0, 53.0045]], "boundary_z": 31.71, "held_atoms": [127, 128, 129, 130, 131, 132, 133, 134, 135, 136, 137, 138, 139, 140, 141, 142, 143, 144, 145, 146, 147, 152, 155, 157, 167, 168, 169, 184, 185, 192, 200, 204, 209], "clean": ["Si 6.969 1.342 30.853", "Si 3.491 5.376 30.814", "Si 4.032 2.375 30.948", "Si 0.632 6.305 31.010", "Si 1.122 3.301 30.806", "Si 1.724 0.345 30.861", "Si -1.759 4.384 30.957", "C 4.659 4.025 30.287", "C 5.204 0.984 30.384", "C 1.739 4.991 30.256", "C -1.143 6.050 30.363", "C 2.331 2.001 30.229", "C -0.636 3.034 30.238", "C 4.061 7.049 30.206", "Si 4.655 4.021 28.390", "Si 5.217 0.991 28.431", "Si 1.734 5.017 28.373", "Si -1.158 6.041 28.423", "Si 2.328 2.005 28.363", "Si -0.610 3.023 28.366", "Si 4.065 7.046 28.348", "C 6.955 1.336 27.750", "C 3.482 5.356 27.740", "C 4.077 2.340 27.756", "C 0.575 6.373 27.769", "C 1.148 3.343 27.737", "C 1.749 0.322 27.743", "C -1.753 4.376 27.749", "Si 6.964 1.335 25.865", "Si 3.483 5.359 25.859", "Si 4.073 2.342 25.868", "Si 0.574 6.375 25.874", "Si 1.154 3.347 25.859", "Si 1.744 0.324 25.861", "Si -1.752 4.368 25.864", "C 2.317 6.706 25.239", "C 5.812 2.685 25.236", "C 2.902 3.680 25.236", "C 3.487 0.665 25.237", "C -0.006 4.697 25.238", "C 0.572 1.667 25.240", "C -2.916 5.702 25.230", "Si 2.319 6.708 23.346", "Si 5.811 2.682 23.345", "Si 2.903 3.685 23.345", "Si 3.486 0.665 23.345", "Si -0.005 4.697 23.346", "Si 0.575 1.671 23.347", "Si -2.914 5.702 23.342", "C 6.973 1.336 22.711", "C 3.483 5.365 22.710", "C 4.067 2.344 22.709", "C 0.576 6.373 22.709", "C 1.157 3.351 22.713", "C 1.740 0.330 22.710", "C -1.749 4.360 22.709", "Si 6.974 1.337 20.826", "Si 3.484 5.367 20.825", "Si 4.067 2.345 20.825", "Si 0.577 6.374 20.825", "Si 1.158 3.352 20.826", "Si 1.740 0.331 20.825", "Si -1.749 4.360 20.825", "C 4.648 4.024 20.198", "C 5.230 1.002 20.197", "C 1.740 5.031 20.198", "C -1.168 6.039 20.197", "C 2.322 2.009 20.198", "C -0.586 3.016 20.198", "C 4.066 7.046 20.198", "Si 4.649 4.025 18.306", "Si 5.230 1.003 18.306", "Si 1.741 5.032 18.306", "Si -1.167 6.039 18.306", "Si 2.322 2.010 18.306", "Si -0.585 3.017 18.306", "Si 4.067 7.047 18.306", "C 6.975 1.339 17.671", "C 3.486 5.368 17.671", "C 4.067 2.346 17.671", "C 0.578 6.375 17.671", "C 1.159 3.353 17.671", "C 1.741 0.331 17.671", "C -1.748 4.361 17.671", "Si 6.976 1.340 15.786", "Si 3.487 5.369 15.786", "Si 4.068 2.347 15.786", "Si 0.579 6.376 15.786", "Si 1.160 3.354 15.786", "Si 1.742 0.332 15.786", "Si -1.748 4.362 15.786", "C 2.324 6.712 15.158", "C 5.813 2.683 15.159", "C 2.905 3.690 15.159", "C 3.487 0.668 15.159", "C -0.003 4.698 15.158", "C 0.579 1.676 15.158", "C -2.911 5.705 15.159", "Si 2.325 6.714 13.267", "Si 5.814 2.684 13.267", "Si 2.906 3.692 13.267", "Si 3.488 0.670 13.267", "Si -0.002 4.699 13.267", "Si 0.580 1.677 13.267", "Si -2.910 5.706 13.267", "C 6.977 1.341 12.632", "C 3.488 5.370 12.632", "C 4.069 2.348 12.632", "C 0.580 6.378 12.632", "C 1.162 3.356 12.632", "C 1.743 0.334 12.632", "C -1.746 4.363 12.632", "Si 6.978 1.342 10.748", "Si 3.489 5.371 10.748", "Si 4.070 2.349 10.748", "Si 0.581 6.379 10.748", "Si 1.162 3.357 10.748", "Si 1.744 0.335 10.748", "Si -1.746 4.364 10.748", "C 4.652 4.028 10.119", "C 5.233 1.006 10.119", "C 1.744 5.036 10.119", "C -1.164 6.043 10.119", "C 2.326 2.014 10.119", "C -0.582 3.021 10.119", "C 4.070 7.050 10.119", "Si 4.653 4.029 8.230", "Si 5.234 1.007 8.230", "Si 1.745 5.037 8.230", "Si -1.163 6.044 8.230", "Si 2.326 2.015 8.230", "Si -0.582 3.022 8.230", "Si 0.000 0.000 8.230", "C 6.979 1.343 7.600", "C 3.489 5.372 7.600", "C 4.071 2.350 7.600", "C 0.582 6.380 7.600", "C 1.163 3.358 7.600", "C 1.745 0.336 7.600", "C -1.745 4.365 7.600", "H 6.979 1.343 6.500", "H 3.489 5.372 6.500", "H 4.071 2.350 6.500", "H 0.582 6.380 6.500", "H 1.163 3.358 6.500", "H 1.745 0.336 6.500", "H -1.745 4.365 6.500", "Si 2.563 0.728 38.638", "Si -1.927 4.699 34.192", "Si -1.188 3.222 40.634", "Si 5.130 0.750 40.092", "Si 1.075 5.121 44.798", "Si -3.069 6.797 43.094", "Si 3.057 0.269 35.656", "Si 4.075 5.127 45.480", "Si 0.881 3.168 38.466", "Si 5.266 2.321 45.052", "Si 4.109 0.319 43.062", "Si -0.133 2.640 43.527", "Si 6.067 0.109 36.012", "Si -0.469 2.518 35.672", "Si 2.620 5.672 38.613", "Si 2.238 5.508 33.497", "Si -2.927 5.690 40.315", "Si 0.506 1.630 33.084", "Si 3.608 3.040 34.085", "H 4.682 5.982 46.504", "H -0.033 5.369 45.731", "H 5.570 1.345 46.106", "O -1.750 6.455 39.523", "O 4.087 1.193 38.930", "O -1.762 4.517 32.585", "O 0.964 3.048 32.415", "O -1.464 6.823 43.211", "O 4.400 0.659 41.521", "O -0.224 3.769 39.466", "O 3.928 2.509 32.571", "O 2.598 6.550 34.653", "O 0.910 6.026 32.643", "O -2.345 4.309 40.908", "O 1.534 0.516 32.488", "O 0.241 2.743 37.068", "O 2.285 0.479 37.065", "O -1.512 2.813 44.337", "O 4.529 5.576 43.989", "O 0.378 1.120 43.651", "O 2.001 4.269 38.153", "O 3.469 5.469 32.439", "O -3.492 6.573 41.548", "O -0.336 3.011 41.977", "O 0.444 6.744 36.070", "O 4.530 3.593 45.716", "O -1.804 6.224 34.747", "O 2.324 4.043 34.214", "O -0.728 3.915 34.934", "O 4.848 3.941 34.616", "O 3.303 1.703 34.938", "O 1.051 6.228 43.601", "O 7.148 1.357 32.490", "O 2.467 5.239 45.605", "O 0.491 1.647 34.682", "O 6.319 1.827 40.148", "O 2.778 6.615 37.312", "O 4.284 1.660 43.942", "O 1.674 6.361 39.721", "O 1.541 1.866 39.154", "O 4.055 5.384 39.257", "O 6.295 1.707 35.925", "O 0.965 3.634 44.163"], "doped": ["Si 6.971 1.362 30.854", "Si 3.509 5.396 30.821", "Si 4.062 2.389 30.939", "Si 0.643 6.310 31.021", "Si 1.121 3.333 30.787", "Si 1.726 0.337 30.847", "Si -1.750 4.398 30.952", "C 4.659 4.031 30.295", "C 5.197 0.993 30.398", "C 1.763 4.995 30.267", "C -1.132 6.076 30.369", "N 2.335 2.016 30.230", "C -0.618 3.044 30.241", "C 4.074 7.080 30.215", "Si 4.664 4.037 28.381", "Si 5.226 0.998 28.420", "Si 1.746 5.034 28.364", "Si -1.148 6.047 28.410", "Si 2.333 2.016 28.321", "Si -0.611 3.033 28.355", "Si 4.068 7.056 28.340", "C 6.960 1.344 27.772", "C 3.490 5.368 27.761", "C 4.078 2.349 27.797", "C 0.583 6.381 27.788", "C 1.157 3.351 27.779", "C 1.758 0.335 27.784", "C -1.747 4.386 27.767", "Si 6.967 1.343 25.876", "Si 3.489 5.371 25.870", "Si 4.071 2.349 25.882", "Si 0.582 6.382 25.883", "Si 1.163 3.353 25.874", "Si 1.751 0.338 25.876", "Si -1.747 4.375 25.875", "C 2.322 6.714 25.260", "C 5.812 2.692 25.264", "C 2.908 3.690 25.262", "C 3.493 0.672 25.262", "C 0.001 4.702 25.266", "C 0.576 1.676 25.267", "C -2.909 5.713 25.258", "Si 2.324 6.715 23.363", "Si 5.814 2.688 23.364", "Si 2.908 3.692 23.363", "Si 3.491 0.672 23.363", "Si 0.000 4.702 23.365", "Si 0.579 1.678 23.365", "Si -2.908 5.711 23.361", "C 6.977 1.344 22.736", "C 3.488 5.372 22.735", "C 4.071 2.350 22.733", "C 0.580 6.380 22.733", "C 1.162 3.357 22.737", "C 1.745 0.338 22.735", "C -1.745 4.366 22.735", "Si 6.977 1.344 20.844", "Si 3.488 5.372 20.844", "Si 4.070 2.351 20.843", "Si 0.580 6.380 20.843", "Si 1.162 3.358 20.845", "Si 1.744 0.337 20.844", "Si -1.746 4.365 20.844", "C 4.652 4.030 20.221", "C 5.233 1.007 20.221", "C 1.743 5.036 20.221", "C -1.165 6.044 20.221", "C 2.325 2.015 20.221", "C -0.583 3.022 20.221", "C 4.070 7.052 20.222", "Si 4.652 4.030 18.326", "Si 5.234 1.007 18.326", "Si 1.744 5.037 18.326", "Si -1.164 6.044 18.326", "Si 2.326 2.015 18.326", "Si -0.582 3.022 18.326", "Si 4.071 7.052 18.326", "C 6.979 1.343 17.695", "C 3.489 5.373 17.695", "C 4.071 2.351 17.695", "C 0.581 6.380 17.695", "C 1.163 3.358 17.695", "C 1.745 0.336 17.695", "C -1.745 4.365 17.695", "Si 6.980 1.343 15.806", "Si 3.490 5.373 15.807", "Si 4.072 2.351 15.806", "Si 0.582 6.380 15.806", "Si 1.164 3.358 15.806", "Si 1.746 0.336 15.807", "Si -1.744 4.365 15.806", "C 2.327 6.716 15.182", "C 5.817 2.687 15.182", "C 2.909 3.694 15.182", "C 3.491 0.672 15.182", "C 0.001 4.701 15.182", "C 0.583 1.679 15.181", "C -2.907 5.709 15.182", "Si 2.326 6.716 13.288", "Si 5.816 2.686 13.288", "Si 2.908 3.694 13.288", "Si 3.489 0.672 13.288", "Si 0.000 4.701 13.288", "Si 0.581 1.679 13.288", "Si -2.908 5.708 13.288", "C 6.978 1.343 12.656", "C 3.489 5.372 12.656", "C 4.071 2.350 12.656", "C 0.581 6.380 12.656", "C 1.163 3.358 12.656", "C 1.744 0.336 12.656", "C -1.745 4.365 12.656", "Si 6.978 1.343 10.770", "Si 3.489 5.372 10.770", "Si 4.070 2.350 10.770", "Si 0.581 6.380 10.770", "Si 1.162 3.358 10.770", "Si 1.744 0.336 10.770", "Si -1.745 4.365 10.770", "C 4.652 4.029 10.142", "C 5.233 1.007 10.142", "C 1.744 5.037 10.142", "C -1.164 6.044 10.142", "C 2.326 2.015 10.142", "C -0.582 3.022 10.142", "C 4.070 7.051 10.142", "Si 4.653 4.029 8.253", "Si 5.234 1.007 8.253", "Si 1.745 5.037 8.253", "Si -1.163 6.044 8.253", "Si 2.326 2.015 8.253", "Si -0.582 3.022 8.253", "Si 0.000 0.000 8.253", "C 6.979 1.343 7.623", "C 3.489 5.372 7.623", "C 4.071 2.350 7.623", "C 0.582 6.380 7.623", "C 1.163 3.358 7.623", "C 1.745 0.336 7.623", "C -1.745 4.365 7.623", "H 6.979 1.343 6.523", "H 3.489 5.372 6.523", "H 4.071 2.350 6.523", "H 0.582 6.380 6.523", "H 1.163 3.358 6.523", "H 1.745 0.336 6.523", "H -1.745 4.365 6.523", "Si 2.571 0.726 38.632", "Si -1.921 4.699 34.185", "Si -1.184 3.221 40.634", "Si 5.131 0.747 40.098", "Si 1.075 5.121 44.798", "Si -3.067 6.797 43.096", "Si 3.062 0.269 35.645", "Si 4.075 5.127 45.480", "Si 0.888 3.167 38.463", "Si 5.266 2.321 45.052", "Si 4.108 0.318 43.065", "Si -0.132 2.640 43.527", "Si 6.077 0.115 36.014", "Si -0.456 2.524 35.666", "Si 2.621 5.676 38.622", "Si 2.256 5.523 33.504", "Si -2.921 5.692 40.313", "Si 0.525 1.646 33.074", "Si 3.598 3.043 34.075", "H 4.682 5.982 46.504", "H -0.033 5.369 45.731", "H 5.570 1.345 46.106", "O -1.746 6.452 39.514", "O 4.097 1.187 38.927", "O -1.743 4.520 32.584", "O 1.022 3.043 32.384", "O -1.463 6.820 43.221", "O 4.391 0.657 41.521", "O -0.222 3.760 39.461", "O 3.866 2.511 32.545", "O 2.629 6.552 34.668", "O 0.925 6.037 32.661", "O -2.337 4.313 40.907", "O 1.579 0.558 32.463", "O 0.258 2.744 37.062", "O 2.297 0.481 37.057", "O -1.512 2.813 44.337", "O 4.529 5.576 43.989", "O 0.378 1.120 43.650", "O 2.004 4.274 38.156", "O 3.490 5.488 32.451", "O -3.482 6.577 41.547", "O -0.332 3.012 41.977", "O 0.453 6.748 36.051", "O 4.531 3.593 45.716", "O -1.810 6.228 34.741", "O 2.324 4.054 34.218", "O -0.724 3.925 34.938", "O 4.855 3.925 34.590", "O 3.307 1.703 34.924", "O 1.053 6.228 43.601", "O 7.167 1.379 32.497", "O 2.467 5.239 45.605", "O 0.513 1.667 34.671", "O 6.318 1.826 40.156", "O 2.771 6.628 37.327", "O 4.284 1.660 43.942", "O 1.678 6.357 39.737", "O 1.551 1.866 39.149", "O 4.057 5.385 39.260", "O 6.309 1.712 35.921", "O 0.965 3.634 44.163"]}, "notes_on_the_results": {"warnings": ["In r²SCAN a site in the fourth atomic layer of 4H-SiC is only 0.03 eV over the interface's lowest and gives a shift of −0.59 eV, so the shift hangs on which is taken.", "The bands still bend where they're read, so that r²SCAN's shift changes by 0.12 eV across those layers.", "The doped cell has a partly filled band. So its step includes the band bending in 4H-SiC by any carriers that balance the dopant's charge, and isn't a change in the band offset.", "The cell's built-in field acts on any carriers that the dopant frees, so its values depend on the layers' thickness.", "In r²SCAN the segregation energy from 4H-SiC changes by −0.21 eV at the lower density, so the main value isn't a lone dopant's."]}, "run_times": ["r²SCAN relaxation in our DFT code, 21 runs (209 atoms): 86 to 460 s each on 16 vCPUs (AMD EPYC).", "search of the dopant's sites with the learned potential PET-MAD (209 atoms): 323 s on 16 vCPUs (Intel Xeon).", "r²SCAN single point in our DFT code, 23 runs (209 atoms): 40 to 390 s each on 16 vCPUs (AMD EPYC).", "HSE06 single point in our DFT code, 4 runs (209 atoms): 148 to 190 s each on 32 vCPUs (AMD EPYC).", "HSE06 single point in our DFT code, 4 runs (209 atoms): 134 to 169 s each on 16 vCPUs (AMD EPYC).", "r²SCAN relaxation in our DFT code, 3 runs (627 atoms): 175 to 558 s each on 32 vCPUs (AMD EPYC).", "r²SCAN single point in our DFT code, 3 runs (627 atoms): 201 to 723 s each on 32 vCPUs (AMD EPYC).", "r²SCAN band edges of a bulk crystal in our DFT code, 2 runs (8 atoms): 5 to 8 s each on 16 vCPUs (AMD EPYC).", "HSE06 band edges of a bulk crystal in our DFT code (8 atoms): 15 s on 16 vCPUs (AMD EPYC)."]}